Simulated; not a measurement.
{"formula": "La2NiCoO6", "space_group": "R-3", "property": "relaxed structure and formation energy", "method": {"name": "r²SCAN+U (U = 2.4 eV on Ni and 2.3 eV on Co)", "program": "dft", "known_error": "On oxides and halides with a U in our tests, it missed measured formation enthalpies by 0.03 eV per atom and volumes by 1% on average. Its competing phases and elements may have used any of our builds. Put on one zero, their energies agreed within 0.13 meV per atom in nine of ten, but about one magnetic run in fifty ended in another state."}, "notes": ["A learned potential took the relaxation's first steps, and DFT finished it. No distortion of lower symmetry was looked for, except any that an order of spins or orbitals brings, so the crystal may be unstable against one.", "The hull is built from a list of measured and predicted phases of these elements, in the same method. Most of those were relaxed by a learned potential and then loosely by DFT, which in a few left the potential's cell as it was.", "The energies of the metals with a U, and of O₂, F₂ and Cl₂, each have a shift that is fitted to measured formation enthalpies.", "Through its 9 O, La shares faces with 1 Ni and 1 Co, edges with 6 La, 3 Ni and 3 Co, and corners with 6 La. Through its 6 O, Ni shares faces with 2 La, edges with 6 La, and corners with 6 Co. Through its 6 O, Co shares faces with 2 La, edges with 6 La, and corners with 6 Ni.", "The formation energy is relative to double hcp La, Ni's fitted energy, Co's fitted energy and O₂'s fitted energy.", "The relaxed crystal is itself among the listed phases, one from the Materials Project.", "In our tests on oxides, the gap in r²SCAN with a U missed measured ones by 0.5 eV on average, and was about as often too wide as too narrow.", "r²SCAN+U can choose the wrong magnetic order, or give one to a crystal that really has none."], "caution": "Some of these results are doubtful; see the notes after them.", "structure": {"cell": {"a": 5.495, "c": 13.142}, "sites": [["La", "6c", 0, 0, 0.2503], ["Ni", "3a", 0, 0, 0], ["Co", "3b", 0, 0, 0.5], ["O", "18f", 0.0114, 0.4486, 0.2488]], "relaxed_in": "r²SCAN+U (U = 2.4 eV on Ni and 2.3 eV on Co)", "before_relaxation": {"source": "a calculated one from the Materials Project", "space_group": "R-3", "cell": {"a": 5.558, "c": 13.131}, "sites": [["La", "6c", 0, 0, 0.2513], ["Ni", "3a", 0, 0, 0], ["Co", "3b", 0, 0, 0.5], ["O", "18f", 0.0171, 0.4427, 0.2486]]}}, "values": {"formation_energy_eV_per_atom": -2.527, "energy_above_hull_meV_per_atom": 0, "band_gap_eV": 0.58, "gap_is_direct": false, "least_direct_gap_eV": 1.11, "density_g_per_cm3": 7.12, "volume_Å3_per_atom": 11.45, "magnetic_order": "ferromagnetic", "kind_of_order_is_decided_in_this_method": true, "net_moment_μB_per_formula_unit": 3.0, "dimensions_of_bonding": 3, "is_polar": false, "nearest_neighbours_Å": {"Co–O": 1.9, "Ni–O": 2.01, "La–O": 2.43}, "neighbours": {"La": "9 O (3 at 2.43, 3 at 2.70 and 3 at 2.75 Å) [3 more O at 3.06 Å]", "Ni": "6 O at 2.01 Å [NiO₆ octahedron]", "Co": "6 O at 1.90 Å [CoO₆ octahedron]", "O": "1 Co at 1.90 Å, 1 Ni at 2.01 Å (Co–O–Ni 161°) and 3 La (1 at 2.43, 1 at 2.70 and 1 at 2.75 Å)"}, "shortest_distances_of_other_pairs_Å": {"La–Co": 3.28, "La–Ni": 3.29, "La–La": 3.85, "Ni–Co": 3.86}, "lowest_mixture_of_other_formulas": [{"formula": "La4NiCo3O12", "space_group": "P-1", "share_of_atoms": 0.667, "formation_energy_eV_per_atom": -2.533, "structure_is_by_analogy": true}, {"formula": "LaNiO3", "space_group": "R-3c", "share_of_atoms": 0.333, "formation_energy_eV_per_atom": -2.478, "structure_is_from": "the Materials Project"}], "energy_above_that_mixture_meV_per_atom": -12}, "notes_on_the_results": {"notes": ["Another structure of this formula, one built by analogy with a form of Nd₂NiCoO₆, in space group P2_1/c, is level with the crystal, and has nearly the same volume.", "Occupations of the d shells' natural orbitals, out of 1 for each spin, with U = 2.3 eV on Co and 2.4 eV on Ni: Ni, majority 1.00 × 3, 0.95 × 2 and minority 0.99 × 3, 0.18 × 2; Co, majority 1.00 × 3, 0.66 × 2 and minority 0.99 × 2, 0.31 × 2, 0.16.", "The electrons with a U may settle in several states, and this is the lowest that a search found in this cell.", "The band gap is indirect, from the zone-boundary point k = (0.5, 0, 0.5) to a point near k = (0, 0.42, 0.88). Both edges of the gap belong to the majority spin. The least direct gap within one spin lies at the zone-boundary point k = (0.5, 0, 0.5). Here k is in the reciprocal axes of the conventional cell."]}, "run_times": {"relaxation_and_ground_state": ["The learned potential PET-OMat, first guess at the structure, which DFT may not use (10 atoms): 7 s on 4 vCPUs (AMD EPYC).", "r²SCAN+U single point, 22 runs: from 5 s (10 atoms, 50 k-points, spin-polarised, light settings) to 92 s (10 atoms, 6×6×6 k-mesh, spin-polarised, light settings) on 4 vCPUs, summing to 8.7 min.", "r²SCAN+U single point, 7 runs (spin-polarised): from 13 s (20 atoms, 64 k-points, light settings) to 60 s (40 atoms, 128 k-points) on 16 vCPUs, summing to 3.1 min.", "r²SCAN+U single point, 2 runs (20 atoms, spin-polarised): 4 s (108 k-points, light settings) and 4 s (180 k-points) on one H100 GPU.", "r²SCAN+U search for the lowest filling of the orbitals, 3 runs (10 atoms, 3×3×3 k-mesh, spin-polarised, light settings): 8 s to 1.8 min each on 4 vCPUs (Intel Xeon), summing to 2.4 min.", "r²SCAN+U relaxation, 3 runs (10 atoms, spin-polarised): from 8 s (162 k-points, 2 steps) to 9.9 min (7×7×7 k-mesh, 9 steps) on 4 vCPUs (AMD EPYC), summing to 11 min.", "r²SCAN+U relaxation, 5 runs (spin-polarised): from 28 s (20 atoms, 36 k-points, 10 steps) to 2.4 min (10 atoms, 7×7×7 k-mesh, 11 steps) on 16 vCPUs, summing to 6.3 min.", "r²SCAN+U relaxation (40 atoms, 48 k-points, spin-polarised, 6 steps): 7 s on one H100 GPU.", "r²SCAN+U single point, 8 runs (10 atoms, spin-polarised): from 16 s (5×5×5 k-mesh, light settings) to 1.8 min (4×4×4 k-mesh) on 4 vCPUs, summing to 9.0 min.", "r²SCAN+U single point with band energies (10 atoms, 8×8×8 k-mesh, bands at 173 k-points, spin-polarised): 10 s on 16 vCPUs (AMD EPYC).", "r²SCAN+U single point with band energies (10 atoms, 8×8×8 k-mesh, bands at 37 k-points, spin-polarised): 27 s on 4 vCPUs (Intel Xeon Platinum 8488C).", "Together these used 4.6 vCPU-hours and 15 s of an H100."]}}